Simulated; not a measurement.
{"formula": "CsRbCuBr4", "space_group": "P2_1", "property": "altermagnetism and spin splitting", "method": {"name": "r²SCAN+U+rVV10 (U = 3 eV on Cu)", "program": "dft", "known_error": "Its classing of a given order agreed with a second analysis for all 137 antiferromagnets in our tests, so it is as sure as the calculated order and structure."}, "notes": ["The remaining notes are on the crystal's structure and ground state.", "In our tests on five chlorides and bromides, the gap in r²SCAN with a U was up to 1.5 eV too narrow.", "r²SCAN+U+rVV10 can choose the wrong magnetic order, or give one to a crystal that really has none."], "caution": "Some of these results are doubtful; see the notes after them.", "values": {"is_altermagnet": false, "largest_spin_moment_within_a_sphere_μB": 0.5, "best_other_order_less_best_altermagnet_meV_per_magnetic_atom": -0.8}, "structure": {"cell": {"a": 6.517, "b": 7.68, "c": 9.824, "beta": 101.87}, "sites": [["Cs", "2a", 0.2318, 0, 0.4122], ["Rb", "2a", 0.3318, 0.4871, 0.0465], ["Cu", "2a", 0.1213, 0.0163, 0.7893], ["Br", "2a", 0.1934, 0.0269, 0.0383], ["Br", "2a", 0.2054, 0.5128, 0.3705], ["Br", "2a", 0.2546, 0.7395, 0.7474], ["Br", "2a", 0.2913, 0.2734, 0.7312]], "relaxed_in": "r²SCAN+U+rVV10 (U = 3 eV on Cu)", "starting_structure": "a calculated one from the Alexandria database"}, "ground_state": {"method": "r²SCAN+U+rVV10", "program": "dft", "energy_above_hull_meV_per_atom": 14, "magnetic_order": "antiferromagnetic"}, "notes_on_the_results": {"notes": ["In the calculated order, spins are opposed in all of the Cu–Cu pairs at 6.09 Å and in all at 6.52 Å. The real crystal's pattern can be another.", "It isn't an altermagnet, since a translation takes one spin's atoms to the other's, which makes the two spins' bands the same at every k-point. Of the orders that were searched, the best altermagnet lies within 1 meV per Cu of it, which is too close to rank. That compares the best order of each sort on the structure and k-points of the search's rougher runs, and so leaves out what each gains by relaxing.", "The remaining notes are on the crystal's structure and ground state.", "The crystal's relaxation began in space group P2_1/m with 14 atoms in the primitive cell, and didn't keep that symmetry."]}}